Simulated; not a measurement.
{"formula": "MgCrON", "space_group": "P4/mmm", "property": "altermagnetism and spin splitting", "method": {"name": "r²SCAN", "program": "dft", "known_error": "Its classing of a given order agreed with a second analysis for all 137 antiferromagnets in our tests, so it is as sure as the calculated order and structure."}, "notes": ["The remaining notes are on the crystal's structure and ground state.", "r²SCAN can give a metal moments that are too large, or that the real one lacks, and can choose the wrong order."], "caution": "The crystal's structure or ground state is in some doubt; see the notes after the results.", "structure": {"cell": {"a": 3.017, "c": 4.058}, "sites": [["Mg", "1a", 0, 0, 0], ["Cr", "1d", 0.5, 0.5, 0.5], ["O", "1b", 0, 0, 0.5], ["N", "1c", 0.5, 0.5, 0]], "relaxed_in": "r²SCAN", "starting_structure": "a calculated one from the Open Quantum Materials Database"}, "values": {"is_altermagnet": false, "largest_spin_moment_within_a_sphere_μB": 2.29}, "ground_state": {"method": "r²SCAN", "program": "dft", "energy_above_hull_meV_per_atom": 419, "magnetic_order": "antiferromagnetic"}, "notes_on_the_results": {"notes": ["In the calculated order, spins are opposed in all of the Cr–Cr pairs at 3.02 Å and in all at 4.06 Å. The real crystal's pattern can be another.", "It isn't an altermagnet, since a translation takes one spin's atoms to the other's, which makes the two spins' bands the same at every k-point. None of the orders that were searched is one.", "The remaining notes are on the crystal's structure and ground state.", "Without a U, r²SCAN may turn an insulating nitride with moments into a metal: in our tests HSE06 opened a gap of over 0.3 eV in 12 of 40 such metals."]}}